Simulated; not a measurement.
{"material": "amorphous SiO₂/largely crystalline HfO₂ with an oxide layer of 50% V and 50% Y", "family": "dipole layers between amorphous silica and largely crystalline hafnia", "design": {"dopant": "V", "codopant": "Y", "share": 50}, "added_cations_1e14_per_cm2": {"V": 3.63, "Y": 3.63}, "method": "Learned potentials made this structure. NEP89 quenched the two films, and PET-MAD relaxed them, and then, with every mass set to 25 u, melted the middle of the stack at 5000 K, held it at 3200 K for 4.5 ps, cooled it to 1400 K in 9 ps and then to 100 K, and relaxed it. r²SCAN at 500 eV (PAW, Γ point, dipole correction) then relaxed it for up to 12 steps, towards 0.12 eV/Å. Atoms tagged 0 stayed where the potentials put them, and those tagged 2 moved as one body. The undoped stacks' and crystalline oxides' values were calculated beforehand in the DFT code, with the same PAW files. A threshold shift is the vacuum step of a blank, which is the same stack with a layer of HfO₂, less this stack's.", "check_against_measurements": "This method missed its check: for six elements, differences between mean shifts were 0.32 V off, where 0.25 was allowed and predicting no change gives 0.44. That supports a large change's direction, and not its size. The other quantities are unchecked. No measured shift was compared for V. Measured with Y alone, in other stacks: −0.14 V for 0.1 nm of its oxide, and −0.22 V for 0.7 nm (Zheng et al., IEEE Transactions on Electron Devices, 2022).", "limits": "There is no silicon channel, gate metal or fixed charge, and the layer was put at the interface by hand. The potentials have no explicit long-range electrostatics. PET-MAD's energies favour large dipoles more than r²SCAN's do, so it probably exaggerates differences between layers. The slab's free faces can set its gap. The melt's height is fixed by an assumed volume for each oxide, which the added thickness mostly repeats.", "note": "This is one small glass. Its step scatters from glass to glass by 0.6 to 1.2 V, depending on the layer, so only the mean of many is a prediction. A state's shares are as the DFT code divides it among the atoms, and another division would give other shares.", "zero_of_the_shifts": "The blank only adds HfO₂ to HfO₂, which should shift nothing, yet its vacuum step lies 0.26 ± 0.05 V from that of the stack with no layer, for an unknown cause. So the zero of these shifts is unsure by about that much, and those from the blank were mostly more negative than the measured ones. This layer's mean shift is negative from the blank and positive from the stack with no layer, so the calculation doesn't show which way it moves a threshold.", "threshold_shift_of_all_cells_V": {"mean": -0.261, "standard_error": 0.068, "cells": 127, "mean_from_the_stack_with_no_layer": 0.007}, "r2SCAN": {"vacuum_step_hafnia_less_silica_eV": -1.065, "slab_gap_eV": 2.787, "highest_filled_state_shares": {"O": 0.95, "Si": 0.0, "Hf": 0.04, "Y": 0.0, "V": 0.0}, "lowest_empty_state_shares": {"O": 0.24, "Si": 0.0, "Hf": 0.03, "Y": 0.01, "V": 0.73}, "threshold_shift_V": 0.067, "largest_force_left_eV_per_angstrom": 0.102, "dopants": {"V": {"effective_coordination_number": 3.91, "oxygen_bond_angstrom": 1.721, "share_of_its_oxygens_on_Si": 0.24, "share_of_its_oxygens_on_Hf": 0.59}, "Y": {"effective_coordination_number": 5.73, "oxygen_bond_angstrom": 2.291, "share_of_its_oxygens_on_Si": 0.2, "share_of_its_oxygens_on_Hf": 0.75}}, "Si_O_Si_bridges": 44, "oxygens_on_one_Si": 8, "O_O_bonds": 0}, "structure_from_the_learned_potentials": {"cell_angstrom": [10.5, 10.5, 30.0], "elements": "O O Si Si Si Si O Si O O O Si O O O O O O O O Si Si Si Si O O O O O O O Si O O O O O O Si O Si O O O Si Si Si Si O O Si Si Si O O O Si O O O O O O Si Si Si O O O O O O Hf O O O Hf O Hf O O Hf Hf O Hf O O O O Hf O Hf Hf O O O O O O O O O O O O O O O O Hf O O Hf Hf O Hf O O O O Hf Hf Hf O Hf Hf Hf Hf O O O O O O Hf O O O O Hf Hf O O Hf O O O Y V O Y O O O O O O O V O O O O V Y Y V O", "tags": "010000111110011101010010010000100010011011011011111011111011000100110000112111222221222122211122112221212111111212222112121212211211222112112121111111111111111111111111", "positions_angstrom": [[1.488, 1.186, 7.118], [3.541, 1.502, 9.918], [5.208, 3.607, 6.462], [2.001, 6.512, 8.683], [0.108, 1.765, 7.813], [2.524, 10.424, 6.892], [10.06, 2.955, 11.428], [7.61, 1.495, 15.006], [3.053, 3.344, 11.615], [1.583, 9.633, 14.424], [6.029, 1.885, 15.241], [10.142, 4.735, 8.113], [2.964, 9.984, 8.411], [9.695, 8.174, 10.203], [4.626, 9.714, 10.522], [6.984, 1.737, 11.719], [0.076, 7.246, 5.319], [8.143, 0.672, 16.338], [6.92, 10.474, 6.331], [5.82, 9.988, 12.872], [5.449, 0.636, 6.665], [6.545, 5.991, 6.604], [4.161, 4.513, 11.767], [3.738, 6.014, 6.327], [5.057, 3.62, 8.079], [6.598, 3.672, 9.994], [7.717, 6.801, 5.848], [5.443, 2.107, 5.985], [2.614, 6.814, 5.495], [1.752, 9.341, 5.96], [1.759, 7.14, 10.169], [5.653, 4.68, 9.142], [9.348, 0.839, 7.303], [1.266, 7.563, 7.687], [7.692, 9.656, 11.27], [9.539, 5.99, 7.292], [3.376, 6.123, 7.912], [3.479, 8.741, 12.646], [9.44, 4.415, 11.011], [9.103, 8.836, 6.434], [4.409, 9.942, 12.132], [0.595, 2.016, 9.297], [10.342, 3.314, 7.332], [7.978, 0.502, 13.746], [6.837, 3.344, 11.549], [9.23, 7.217, 6.248], [2.914, 1.76, 11.387], [7.167, 0.233, 12.38], [4.581, 5.172, 10.312], [9.187, 4.45, 9.407], [0.099, 1.59, 10.746], [4.172, 0.146, 9.29], [2.797, 5.481, 14.33], [8.08, 4.332, 11.916], [10.253, 5.775, 11.371], [3.531, 5.522, 12.837], [0.33, 7.27, 11.004], [7.96, 9.428, 8.528], [1.41, 1.178, 11.579], [9.633, 0.345, 10.372], [6.523, 4.466, 6.036], [3.907, 4.44, 5.899], [3.986, 0.092, 6.145], [8.74, 9.503, 10.039], [1.427, 7.761, 6.07], [8.323, 10.082, 7.101], [5.558, 3.893, 12.443], [4.043, 5.273, 15.393], [5.176, 6.732, 6.137], [1.083, 5.178, 8.723], [6.45, 5.825, 8.255], [5.37, 0.556, 8.284], [7.411, 1.649, 20.52], [4.355, 8.188, 18.712], [7.562, 4.282, 22.859], [9.206, 4.734, 17.283], [2.248, 4.352, 19.275], [9.284, 5.722, 21.023], [7.563, 8.063, 24.238], [0.568, 6.816, 22.656], [4.063, 4.288, 22.868], [5.814, 5.398, 23.142], [4.061, 8.066, 24.244], [5.797, 5.628, 20.972], [5.813, 0.154, 23.151], [0.563, 4.287, 22.868], [9.313, 1.517, 24.631], [10.286, 6.927, 16.433], [2.312, 1.522, 24.638], [4.063, 2.818, 24.262], [5.813, 1.519, 24.628], [0.554, 7.26, 20.598], [7.725, 7.258, 20.596], [2.418, 5.62, 20.946], [2.313, 9.214, 24.675], [2.313, 3.966, 24.681], [4.214, 5.658, 18.917], [2.281, 0.364, 20.975], [9.309, 3.962, 24.68], [0.566, 9.541, 22.858], [4.055, 1.568, 22.675], [6.016, 6.446, 16.693], [2.311, 6.771, 24.622], [0.213, 3.364, 19.722], [7.561, 1.564, 22.673], [1.48, 4.609, 14.464], [2.334, 2.889, 20.74], [7.793, 3.42, 19.652], [5.807, 9.839, 16.993], [5.734, 9.642, 19.319], [9.283, 0.862, 20.909], [4.051, 6.817, 22.658], [0.66, 1.583, 20.526], [0.565, 8.064, 24.243], [5.815, 9.21, 24.67], [2.313, 0.16, 23.156], [7.563, 9.537, 22.852], [6.032, 3.702, 17.37], [5.892, 8.19, 20.75], [4.061, 9.541, 22.858], [3.988, 1.763, 20.576], [0.563, 2.817, 24.263], [5.835, 4.274, 19.33], [9.314, 6.767, 24.61], [9.297, 4.652, 19.24], [9.313, 5.398, 23.142], [2.312, 5.404, 23.147], [4.132, 6.999, 20.532], [0.914, 0.83, 18.578], [5.816, 3.964, 24.681], [8.044, 5.524, 15.116], [5.802, 0.32, 21.051], [5.811, 6.77, 24.609], [0.565, 1.569, 22.676], [7.563, 2.815, 24.259], [2.44, 8.12, 17.024], [0.256, 1.948, 15.854], [9.312, 9.207, 24.668], [0.562, 5.885, 19.065], [8.053, 6.508, 16.775], [9.314, 0.154, 23.151], [2.4, 8.151, 20.541], [7.561, 6.81, 22.654], [4.054, 6.682, 17.11], [1.673, 3.309, 17.563], [6.774, 0.925, 18.762], [8.246, 2.952, 14.792], [10.045, 4.083, 15.374], [1.988, 8.408, 13.532], [2.253, 5.718, 17.408], [6.252, 4.301, 15.289], [7.594, 8.909, 18.698], [0.528, 8.291, 18.693], [3.77, 0.898, 12.439], [4.137, 0.432, 19.014], [4.054, 3.138, 18.957], [7.676, 6.089, 18.911], [8.006, 8.467, 16.108], [1.05, 7.084, 17.501], [9.366, 8.291, 20.813], [0.668, 8.018, 12.392], [2.387, 7.065, 14.587], [2.89, 1.044, 16.636], [7.49, 9.715, 17.087], [2.383, 9.578, 18.789], [5.029, 1.668, 17.231], [1.393, 1.738, 17.058], [5.706, 2.863, 20.808]]}, "structure_after_r2SCAN": {"cell_angstrom": [10.5, 10.5, 30.0], "elements": "O O Si Si Si Si O Si O O O Si O O O O O O O O Si Si Si Si O O O O O O O Si O O O O O O Si O Si O O O Si Si Si Si O O Si Si Si O O O Si O O O O O O Si Si Si O O O O O O Hf O O O Hf O Hf O O Hf Hf O Hf O O O O Hf O Hf Hf O O O O O O O O O O O O O O O O Hf O O Hf Hf O Hf O O O O Hf Hf Hf O Hf Hf Hf Hf O O O O O O Hf O O O O Hf Hf O O Hf O O O Y V O Y O O O O O O O V O O O O V Y Y V O", "tags": "010000111110011101010010010000100010011011011011111011111011000100110000112111222221222122211122112221212111111212222112121212211211222112112121111111111111111111111111", "positions_angstrom": [[1.488, 1.186, 7.118], [3.539, 1.516, 9.9], [5.208, 3.607, 6.462], [2.001, 6.512, 8.683], [0.108, 1.765, 7.813], [2.524, 10.424, 6.892], [10.077, 2.938, 11.433], [8.109, 1.419, 14.795], [3.039, 3.406, 11.573], [1.504, 9.475, 14.558], [6.571, 1.9, 15.089], [10.142, 4.735, 8.113], [2.964, 9.984, 8.411], [9.715, 8.135, 10.205], [4.627, 9.757, 10.556], [7.037, 1.686, 11.633], [0.076, 7.246, 5.319], [8.684, 0.578, 16.096], [6.92, 10.474, 6.331], [5.868, 10.047, 12.9], [5.449, 0.636, 6.665], [6.545, 5.991, 6.604], [4.213, 4.511, 11.73], [3.738, 6.014, 6.327], [5.057, 3.62, 8.079], [6.628, 3.654, 9.936], [7.717, 6.801, 5.848], [5.443, 2.107, 5.985], [2.614, 6.814, 5.495], [1.752, 9.341, 5.96], [1.77, 7.127, 10.172], [5.653, 4.68, 9.142], [9.348, 0.839, 7.303], [1.266, 7.563, 7.687], [7.634, 9.572, 11.189], [9.539, 5.99, 7.292], [3.376, 6.123, 7.912], [3.476, 8.87, 12.734], [9.448, 4.394, 11.019], [9.103, 8.836, 6.434], [4.44, 10.022, 12.172], [0.557, 1.971, 9.308], [10.342, 3.314, 7.332], [8.252, 0.396, 13.518], [6.852, 3.286, 11.478], [9.23, 7.217, 6.248], [2.935, 1.812, 11.372], [7.225, 0.188, 12.298], [4.607, 5.188, 10.287], [9.199, 4.445, 9.414], [0.103, 1.554, 10.772], [4.172, 0.146, 9.29], [3.219, 5.519, 14.33], [8.069, 4.294, 11.897], [10.269, 5.748, 11.39], [3.732, 5.616, 12.764], [0.35, 7.242, 11.022], [7.96, 9.428, 8.528], [1.444, 1.193, 11.584], [9.642, 0.289, 10.443], [6.523, 4.466, 6.036], [3.907, 4.44, 5.899], [3.986, 0.092, 6.145], [8.752, 9.459, 10.031], [1.427, 7.761, 6.07], [8.323, 10.082, 7.101], [5.567, 3.79, 12.358], [4.602, 5.496, 15.235], [5.176, 6.732, 6.137], [1.083, 5.178, 8.723], [6.45, 5.825, 8.255], [5.37, 0.556, 8.284], [8.206, 1.527, 20.412], [5.104, 8.101, 18.656], [8.348, 4.168, 22.774], [9.961, 4.648, 17.176], [3.041, 4.25, 19.2], [10.047, 5.582, 20.934], [8.349, 7.948, 24.153], [1.354, 6.702, 22.572], [4.849, 4.173, 22.784], [6.599, 5.284, 23.058], [4.847, 7.951, 24.159], [6.594, 5.519, 20.888], [6.599, 0.04, 23.066], [1.349, 4.172, 22.784], [10.098, 1.402, 24.546], [10.901, 6.971, 16.486], [3.098, 1.407, 24.553], [4.848, 2.703, 24.177], [6.599, 1.404, 24.544], [1.309, 7.155, 20.526], [8.466, 7.077, 20.524], [3.184, 5.515, 20.864], [3.099, 9.1, 24.59], [3.098, 3.852, 24.597], [4.983, 5.552, 18.847], [3.067, 0.266, 20.886], [10.095, 3.848, 24.595], [1.351, 9.426, 22.774], [4.841, 1.454, 22.59], [6.716, 6.303, 16.611], [3.097, 6.657, 24.537], [1.003, 3.284, 19.659], [8.347, 1.45, 22.588], [2.102, 4.416, 14.546], [3.128, 2.796, 20.673], [8.586, 3.279, 19.514], [6.447, 9.725, 16.863], [6.532, 9.529, 19.221], [10.076, 0.761, 20.83], [4.837, 6.702, 22.573], [1.447, 1.504, 20.455], [1.35, 7.95, 24.158], [6.601, 9.096, 24.585], [3.099, 0.046, 23.071], [8.349, 9.422, 22.767], [6.766, 3.605, 17.252], [6.681, 8.078, 20.654], [4.847, 9.427, 22.774], [4.781, 1.664, 20.493], [1.348, 2.703, 24.178], [6.636, 4.179, 19.227], [10.1, 6.652, 24.526], [10.077, 4.538, 19.132], [10.099, 5.283, 23.058], [3.098, 5.29, 23.062], [4.9, 6.892, 20.456], [1.724, 0.766, 18.517], [6.602, 3.849, 24.596], [8.722, 5.394, 15.059], [6.602, 0.206, 20.955], [6.597, 6.655, 24.524], [1.35, 1.454, 22.591], [8.348, 2.701, 24.174], [3.177, 8.082, 16.918], [0.942, 1.815, 15.848], [10.097, 9.093, 24.583], [1.287, 5.828, 18.974], [8.762, 6.411, 16.694], [10.1, 0.04, 23.067], [3.174, 8.038, 20.48], [8.347, 6.696, 22.57], [4.772, 6.648, 17.066], [2.433, 3.245, 17.487], [7.6, 0.758, 18.657], [8.856, 2.81, 14.567], [10.636, 3.863, 15.28], [2.015, 8.36, 13.581], [2.985, 5.704, 17.382], [6.856, 4.299, 15.2], [8.311, 8.72, 18.439], [1.311, 8.242, 18.658], [3.836, 1.002, 12.43], [4.938, 0.331, 18.933], [4.826, 3.033, 18.872], [8.384, 5.916, 18.819], [8.58, 8.338, 15.842], [1.765, 7.068, 17.436], [10.088, 8.148, 20.699], [0.716, 7.975, 12.41], [2.492, 6.989, 14.55], [3.634, 0.983, 16.53], [8.133, 9.575, 16.859], [3.17, 9.497, 18.757], [5.758, 1.572, 17.144], [2.149, 1.669, 16.991], [6.507, 2.755, 20.694]]}, "run_times": ["melt and quench of 2 cells with the learned potential PET-MAD, 64 runs (168 atoms): 2,280 to 5,525 s each on 4 vCPUs (AMD EPYC, Intel Xeon).", "r²SCAN relaxation, 128 runs (168 atoms): 89 to 735 s each on 16 vCPUs (AMD EPYC, Intel Xeon).", "HSE06 single point, 4 runs (168 atoms): 454 to 712 s each on 16 vCPUs (AMD EPYC)."]}